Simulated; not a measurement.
{"formula": "SrPd2Sb2", "space_group": "P2_1/m", "property": "Bader charges", "method": {"name": "r²SCAN, with Bader's analysis of the density", "program": "our DFT code", "known_error": "In our tests on over 100 crystals, our DFT code's and VASP's mean charges of an element differed by 0.01 e in the median, and by about 0.3 e at most, in perchlorates, where our DFT code's match a calculation with all the electrons."}, "notes": ["Sites are numbered by element in the order of the structure's list, and are given only where an element's atoms differ by 0.05 e or more.", "A Bader charge is not an oxidation state: in a salt it's usually smaller, and in an alloy it also counts how the atoms share the space.", "Our own script averages the atoms' charges, and gives any maximum of the density on a bond between two like atoms of a non-metal or metalloid to those atoms.", "Electrons between the atoms, as in an electride, count as an atom's unless the density has a maximum there.", "The values leave out spin–orbit coupling."], "values": {"mean_charges_e": {"Sr": 1.44, "Pd": -0.66, "Sb": -0.06}, "charges_of_unlike_sites_e": {"Pd1": -0.74, "Pd2": -0.58, "Sb1": -0.13, "Sb2": 0.0}, "mean_basin_volumes_Å3": {"Sr": 19.6, "Pd": 22.5, "Sb": 26.4}}, "structure": {"cell": {"a": 4.692, "b": 4.673, "c": 10.708, "beta": 90.86}, "sites": [["Sr", "2e", 0.2473, 0.25, 0.2416], ["Pd", "2e", 0.2494, 0.25, 0.6273], ["Pd", "2e", 0.7745, 0.25, 0.0002], ["Sb", "2e", 0.2647, 0.25, 0.8744], ["Sb", "2e", 0.7474, 0.25, 0.5005]], "relaxed_in": "r²SCAN", "starting_structure": "a calculated one from the Alexandria database"}, "ground_state": {"method": "r²SCAN", "program": "our DFT code", "energy_above_hull_meV_per_atom": 0, "magnetic_order": "none"}, "run_times": {"this_property": ["Our DFT code, r²SCAN single point with Bader charges (10 atoms, 384 k-points): 22 s on 16 vCPUs (Intel Xeon)."]}}